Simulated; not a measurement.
{"material": "amorphous Ba₂La₂O₅ on 4H-SiC", "family": "amorphous insulators on GaN and silicon carbide", "design": {"channel": "4H-SiC", "host": "Ba", "guest": "La", "share": 0.5, "nitrogen": 0}, "what": "one cell of amorphous Ba₂La₂O₅", "formula": "Ba20La20O50", "method": "Quenched from the melt with the learned potential PET-MAD, which also gave the vibrations, and relaxed with its cell in r²SCAN (our DFT code). The gap with vibrations is from one snapshot, so its difference from the gap at rest is noisy. A gap is at Γ. It passes over one filled level for every 20 anions, and up to as many empty ones that are spread over fewer than ten atoms. The optical permittivity is from r²SCAN in VASP.", "check_against_measurements": {"summary": "Barriers for holes were compared with 18 photoemission values from three groups, mostly of simple oxides on GaN. A change of insulator within one group's values was 0.63 eV off, against 1.03 eV for predicting no change, but among the metal oxides alone it was hardly better than predicting no change. Barriers for electrons failed the same check (1.6 eV off, no better than no change), and oxynitrides, the interface's own dipole and the other properties are unchecked.", "properties": {"barrier for holes": {"bar": "missed, with an error in a change of 0.63 eV, where 0.5 was allowed and predicting no change gives 1.03", "least_change_taken_as_resolved": "0.65 eV"}}, "failed": {"barrier for electrons": "an error in a change of 1.63 eV, against a bar of 0.50 and 1.60 for predicting no change"}}, "known_limit": "Against 12 measured cases on GaN and SiC, ten of this method's conduction edges were within about 0.8 eV, as often high as low. MgO's was about 3 eV too low, and that of an oxide of Al and Ti 1.5 eV too high. So a change in the barrier for electrons between insulators was no better than predicting none.", "caveats": ["By our own rule, a cell is partly crystallised if its cations' strongest Bragg peak is over half a perfect crystal's. Glassy ones have 0.15 to 0.4 of it, and some lie between.", "The hybrid's gaps of these glasses can miss those of real films by about 2 eV either way. Silica's is 9.9 eV against a measured 8.9 (Afanas'ev and Stesmans, 2000), and MgO's barriers on GaN are 2.3 eV for holes and 0.1 for electrons, against a measured 1.2 and 2.8 (Supardan and colleagues, 2019)."], "quench_ps": 13.8, "partly_crystallised": false, "density_g_cm3": 5.286, "optical_permittivity_zz": 3.641, "gap_ev": {"r2scan": 2.63, "hse06": 3.53, "dielectric_dependent_pbe0": 4.45, "dielectric_dependent_pbe0_with_vibrations": 4.293}, "cations": {"Ba": {"anions_around": 5.15, "median_bond_angstrom": 2.667}, "La": {"anions_around": 5.45, "median_bond_angstrom": 2.394}}, "largest_force_left_ev_angstrom": 0.021, "structure_from_learned_potential": {"lattice_angstrom": [[12.564, 0.0, 0.0], [0.0, 12.564, 0.0], [0.0, 0.0, 12.564]], "sites_fractional": [["O", 0.2764, 0.4482, 0.5793], ["O", 0.0786, 0.1053, 0.5582], ["La", 0.1716, 0.9818, 0.3997], ["Ba", 0.177, 0.0022, 0.0272], ["O", 0.3696, 0.2186, 0.5961], ["Ba", 0.5651, 0.481, 0.3386], ["Ba", 0.7873, 0.6912, 0.9598], ["Ba", 0.9301, 0.4169, 0.4311], ["O", 0.9265, 0.833, 0.0082], ["La", 0.1987, 0.264, 0.8747], ["O", 0.0329, 0.1193, 0.8989], ["La", 0.4402, 0.231, 0.4197], ["O", 0.0882, 0.3674, 0.1135], ["Ba", 0.3314, 0.5146, 0.9955], ["La", 0.2689, 0.7433, 0.2551], ["La", 0.4069, 0.0571, 0.676], ["O", 0.3726, 0.3628, 0.3056], ["O", 0.9293, 0.5637, 0.2942], ["O", 0.1133, 0.2933, 0.7103], ["Ba", 0.3877, 0.0305, 0.2198], ["Ba", 0.6336, 0.9806, 0.0299], ["O", 0.2243, 0.8045, 0.4246], ["O", 0.8198, 0.3477, 0.0402], ["O", 0.2715, 0.1504, 0.3758], ["O", 0.0849, 0.7309, 0.6557], ["La", 0.1912, 0.2549, 0.5459], ["O", 0.8789, 0.243, 0.5537], ["O", 0.9321, 0.5654, 0.5712], ["O", 0.368, 0.3296, 0.8826], ["Ba", 0.6793, 0.2304, 0.5791], ["O", 0.2151, 0.9191, 0.2226], ["O", 0.5411, 0.3623, 0.4986], ["O", 0.548, 0.1249, 0.3135], ["O", 0.7408, 0.6446, 0.7572], ["La", 0.4305, 0.1623, 0.955], ["La", 0.1959, 0.2619, 0.2395], ["O", 0.2697, 0.181, 0.0751], ["O", 0.7459, 0.3802, 0.3056], ["O", 0.8841, 0.331, 0.8099], ["La", 0.8961, 0.9785, 0.9015], ["La", 0.3866, 0.8137, 0.5098], ["O", 0.5368, 0.0605, 0.8165], ["O", 0.4085, 0.6358, 0.3425], ["La", 0.7203, 0.2547, 0.8941], ["Ba", 0.0858, 0.7121, 0.9463], ["La", 0.9058, 0.7161, 0.6935], ["O", 0.7839, 0.1061, 0.7899], ["O", 0.2049, 0.6473, 0.1065], ["La", 0.9398, 0.1056, 0.4226], ["Ba", 0.9624, 0.2019, 0.089], ["La", 0.0746, 0.5368, 0.1881], ["O", 0.9394, 0.5712, 0.0574], ["Ba", 0.0303, 0.7138, 0.4437], ["Ba", 0.8735, 0.9089, 0.2068], ["Ba", 0.7924, 0.4667, 0.6922], ["O", 0.7814, 0.0672, 0.3446], ["O", 0.6812, 0.8574, 0.8758], ["Ba", 0.5375, 0.7419, 0.1858], ["O", 0.5878, 0.0498, 0.5649], ["Ba", 0.125, 0.9257, 0.6974], ["La", 0.6263, 0.9771, 0.3834], ["La", 0.2861, 0.4958, 0.4074], ["La", 0.9762, 0.4395, 0.9354], ["Ba", 0.5575, 0.6894, 0.7781], ["Ba", 0.7032, 0.2067, 0.2059], ["Ba", 0.4428, 0.3836, 0.6912], ["O", 0.4873, 0.8527, 0.6761], ["O", 0.8274, 0.0544, 0.0635], ["O", 0.0428, 0.1485, 0.2735], ["Ba", 0.3848, 0.8584, 0.8846], ["O", 0.1638, 0.6112, 0.3334], ["La", 0.9573, 0.1885, 0.7155], ["O", 0.2976, 0.1036, 0.8237], ["O", 0.4445, 0.6698, 0.9421], ["O", 0.5997, 0.1897, 0.024], ["O", 0.6575, 0.5962, 0.1675], ["Ba", 0.1212, 0.5252, 0.6909], ["O", 0.9949, 0.9245, 0.3941], ["O", 0.9123, 0.8985, 0.7354], ["O", 0.6398, 0.3374, 0.7545], ["O", 0.4229, 0.9803, 0.0347], ["La", 0.8015, 0.4932, 0.1732], ["O", 0.4587, 0.8806, 0.359], ["O", 0.6697, 0.8857, 0.2186], ["La", 0.6632, 0.966, 0.7287], ["O", 0.2959, 0.9584, 0.5647], ["O", 0.1577, 0.4596, 0.8883], ["O", 0.1373, 0.3652, 0.3941], ["O", 0.9504, 0.5906, 0.8268], ["O", 0.1887, 0.8678, 0.8832]]}, "structure_after_r2scan": {"lattice_angstrom": [[12.934, -0.144, -0.077], [-0.144, 12.683, -0.237], [-0.077, -0.237, 12.118]], "sites_fractional": [["O", 0.2893, 0.4614, 0.5976], ["O", 0.0812, 0.1067, 0.5609], ["La", 0.1731, 0.9774, 0.4042], ["Ba", 0.1736, 0.008, 0.0159], ["O", 0.3693, 0.2296, 0.5947], ["Ba", 0.5675, 0.4882, 0.3426], ["Ba", 0.7978, 0.6814, 0.9649], ["Ba", 0.9373, 0.4029, 0.4294], ["O", 0.9255, 0.8288, 0.0062], ["La", 0.204, 0.2863, 0.8981], ["O", 0.0181, 0.0996, 0.8953], ["La", 0.4366, 0.2396, 0.4139], ["O", 0.0974, 0.3558, 0.0906], ["Ba", 0.3342, 0.5369, 0.9926], ["La", 0.2727, 0.7455, 0.2544], ["La", 0.3992, 0.0711, 0.6736], ["O", 0.3679, 0.3687, 0.3066], ["O", 0.9467, 0.5487, 0.2938], ["O", 0.1083, 0.2988, 0.7258], ["Ba", 0.3805, 0.0317, 0.2212], ["Ba", 0.624, 0.9828, 0.0273], ["O", 0.2195, 0.8034, 0.4257], ["O", 0.8199, 0.3439, 0.0484], ["O", 0.2667, 0.152, 0.3761], ["O", 0.0785, 0.7193, 0.657], ["La", 0.1921, 0.2568, 0.5568], ["O", 0.8821, 0.2361, 0.5536], ["O", 0.9272, 0.5572, 0.5628], ["O", 0.3674, 0.3466, 0.9004], ["Ba", 0.6839, 0.2274, 0.552], ["O", 0.2164, 0.9178, 0.2215], ["O", 0.5417, 0.3676, 0.4991], ["O", 0.5487, 0.1286, 0.3133], ["O", 0.7384, 0.6311, 0.7551], ["La", 0.4281, 0.1701, 0.9616], ["La", 0.1913, 0.261, 0.2421], ["O", 0.2697, 0.1851, 0.0786], ["O", 0.7457, 0.3839, 0.3177], ["O", 0.8811, 0.3224, 0.8126], ["La", 0.8781, 0.9656, 0.8923], ["La", 0.3922, 0.8112, 0.5046], ["O", 0.5247, 0.051, 0.8185], ["O", 0.4104, 0.6439, 0.3627], ["La", 0.7207, 0.2471, 0.8916], ["Ba", 0.0855, 0.7139, 0.9411], ["La", 0.9029, 0.7041, 0.6878], ["O", 0.7783, 0.0977, 0.7833], ["O", 0.2016, 0.6512, 0.1019], ["La", 0.9424, 0.1004, 0.4226], ["Ba", 0.9553, 0.1991, 0.0778], ["La", 0.0836, 0.5291, 0.1785], ["O", 0.9407, 0.5659, 0.0597], ["Ba", 0.0335, 0.7048, 0.4357], ["Ba", 0.8645, 0.9121, 0.2041], ["Ba", 0.7912, 0.4551, 0.6882], ["O", 0.7747, 0.0684, 0.3614], ["O", 0.6919, 0.8618, 0.8691], ["Ba", 0.5402, 0.7344, 0.1773], ["O", 0.5739, 0.0548, 0.5634], ["Ba", 0.1201, 0.9156, 0.6924], ["La", 0.6172, 0.9792, 0.3784], ["La", 0.2915, 0.5008, 0.4177], ["La", 0.979, 0.4381, 0.9276], ["Ba", 0.5729, 0.7008, 0.7936], ["Ba", 0.7069, 0.2065, 0.2088], ["Ba", 0.4533, 0.3875, 0.698], ["O", 0.5005, 0.8361, 0.6651], ["O", 0.8153, 0.0532, 0.0654], ["O", 0.0321, 0.1613, 0.2704], ["Ba", 0.386, 0.8644, 0.8764], ["O", 0.1739, 0.6047, 0.3285], ["La", 0.961, 0.1823, 0.7196], ["O", 0.2964, 0.1249, 0.8254], ["O", 0.458, 0.6962, 0.9704], ["O", 0.599, 0.192, 0.0256], ["O", 0.6653, 0.5928, 0.1751], ["Ba", 0.1196, 0.5224, 0.6875], ["O", 0.9985, 0.9235, 0.3913], ["O", 0.9198, 0.8853, 0.7256], ["O", 0.6429, 0.3259, 0.7489], ["O", 0.4152, 0.9941, 0.0289], ["La", 0.8057, 0.4902, 0.1792], ["O", 0.4528, 0.8811, 0.3466], ["O", 0.6663, 0.8856, 0.2129], ["La", 0.6471, 0.9705, 0.7184], ["O", 0.298, 0.9559, 0.5717], ["O", 0.1593, 0.4833, 0.893], ["O", 0.1454, 0.366, 0.4082], ["O", 0.945, 0.5838, 0.8248], ["O", 0.1971, 0.8642, 0.8769]]}, "run_times": ["r²SCAN and HSE06 on the channel's crystal in our DFT code (8 atoms): 8 s on 16 vCPUs (Intel Xeon).", "melt, quench and vibrations of the glass with PET-MAD, 6 runs (90 atoms): 2,168 to 2,321 s each on 4 vCPUs (AMD EPYC).", "r²SCAN relaxation of the glass in our DFT code, 6 runs (90 atoms): 273 to 904 s each on 16 vCPUs (AMD EPYC, Intel Xeon).", "levels of the glass in our DFT code, once with HSE06 and twice with dielectric-dependent PBE0, 6 runs (90 atoms): 292 to 607 s each on 16 vCPUs (AMD EPYC, Intel Xeon).", "melt and quench of the insulator on the channel with PET-MAD, 10 runs (261 atoms): 976 to 1,851 s each on 16 vCPUs (AMD EPYC).", "r²SCAN relaxation of the stack in our DFT code, 10 runs (357 atoms): 271 to 457 s each on 16 vCPUs (AMD EPYC, Intel Xeon)."]}